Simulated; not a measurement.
{"formula": "C22H32MnN12O10", "space_group": "P-1", "property": "electric field gradients and quadrupole couplings", "method": {"name": "r²SCAN+rVV10", "program": "dft", "known_error": "In our tests on 74 crystals, none a known magnet or with a U, 83 quadrupole couplings lay typically 10% from the measured ones, but small ones can be far off, and in four salts with nearly degenerate d orbitals Fe's Mössbauer splittings were mostly 1.6 to 3 times too large."}, "notes": ["The gradients are for atoms at rest. Vzz is the tensor's principal value of largest size. A coupling is the size of eQVzz/h, for the isotope's tabulated quadrupole moment Q (Stone, IAEA, INDC(NDS)-0833, 2021). A site's number counts its element's sites in the structure's order.", "The gradients are those of the magnetic state, whose order, uneven filling of the orbitals or slight distortion can give a site a gradient or an asymmetry that the structure's symmetry forbids. Where it makes a site's atoms differ, the largest is given. An NQR line leaves out the hyperfine field of that order, which would split it.", "Our tests had no ²H, and no ¹⁴N in a molecule. Where water or a CH₃, NH₃ or NH₄ group turns, a measured coupling is an average, and can be far smaller.", "The remaining notes are on the crystal's structure and ground state.", "Without a U, the gap in r²SCAN+rVV10 of a compound with moments on an open d shell can be several times too narrow.", "r²SCAN+rVV10 can choose the wrong magnetic order, or give one to a crystal that really has none."], "caution": "Some of these results are doubtful; see the notes after them.", "values": {"sites": {"Mn": {"Vzz_1e21_V_per_m2": -1.7, "asymmetry": 0.72, "Vzz_axis": "towards a neighbouring O", "isotope": "55Mn", "quadrupole_coupling_size_MHz": 13.6, "highest_NQR_line_MHz": 3.77}, "C1": {"Vzz_1e21_V_per_m2": 3.77, "asymmetry": 0.16}, "C2": {"Vzz_1e21_V_per_m2": 3.06, "asymmetry": 0.59}, "C3": {"Vzz_1e21_V_per_m2": 2.83, "asymmetry": 0.95}, "C4": {"Vzz_1e21_V_per_m2": 3.13, "asymmetry": 0.14}, "C5": {"Vzz_1e21_V_per_m2": 2.9, "asymmetry": 0.65}, "C6": {"Vzz_1e21_V_per_m2": 0.85, "asymmetry": 0.86}, "C7": {"Vzz_1e21_V_per_m2": -1.69, "asymmetry": 1.0}, "C8": {"Vzz_1e21_V_per_m2": 3.88, "asymmetry": 0.1}, "C9": {"Vzz_1e21_V_per_m2": 3.3, "asymmetry": 0.37}, "C10": {"Vzz_1e21_V_per_m2": 2.99, "asymmetry": 0.1}, "C11": {"Vzz_1e21_V_per_m2": -1.95, "asymmetry": 0.17}, "O1": {"Vzz_1e21_V_per_m2": -13.4, "asymmetry": 0.48, "isotope": "17O", "quadrupole_coupling_size_MHz": 8.31, "highest_NQR_line_MHz": 2.39}, "O2": {"Vzz_1e21_V_per_m2": -13.9, "asymmetry": 0.66, "isotope": "17O", "quadrupole_coupling_size_MHz": 8.59, "highest_NQR_line_MHz": 2.4}, "O3": {"Vzz_1e21_V_per_m2": -11.9, "asymmetry": 0.85, "isotope": "17O", "quadrupole_coupling_size_MHz": 7.34, "highest_NQR_line_MHz": 1.99}, "O4": {"Vzz_1e21_V_per_m2": -13.5, "asymmetry": 0.66, "isotope": "17O", "quadrupole_coupling_size_MHz": 8.33, "highest_NQR_line_MHz": 2.33}, "O5": {"Vzz_1e21_V_per_m2": -13.1, "asymmetry": 0.62, "isotope": "17O", "quadrupole_coupling_size_MHz": 8.13, "highest_NQR_line_MHz": 2.29}, "N1": {"Vzz_1e21_V_per_m2": -8.64, "asymmetry": 0.28, "isotope": "14N", "quadrupole_coupling_size_MHz": 4.27, "highest_NQR_line_MHz": 3.51}, "N2": {"Vzz_1e21_V_per_m2": -7.69, "asymmetry": 0.13, "isotope": "14N", "quadrupole_coupling_size_MHz": 3.8, "highest_NQR_line_MHz": 2.98}, "N3": {"Vzz_1e21_V_per_m2": -7.88, "asymmetry": 0.44, "isotope": "14N", "quadrupole_coupling_size_MHz": 3.89, "highest_NQR_line_MHz": 3.35}, "N4": {"Vzz_1e21_V_per_m2": -6.93, "asymmetry": 0.92, "isotope": "14N", "quadrupole_coupling_size_MHz": 3.42, "highest_NQR_line_MHz": 3.35}, "N5": {"Vzz_1e21_V_per_m2": -7.99, "asymmetry": 0.78, "isotope": "14N", "quadrupole_coupling_size_MHz": 3.95, "highest_NQR_line_MHz": 3.73}, "N6": {"Vzz_1e21_V_per_m2": -8.47, "asymmetry": 0.05, "isotope": "14N", "quadrupole_coupling_size_MHz": 4.19, "highest_NQR_line_MHz": 3.19}, "H1": {"Vzz_1e21_V_per_m2": 2.79, "asymmetry": 0.07, "isotope": "2H", "quadrupole_coupling_size_MHz": 0.193, "highest_NQR_line_MHz": 0.148}, "H2": {"Vzz_1e21_V_per_m2": 2.81, "asymmetry": 0.07, "isotope": "2H", "quadrupole_coupling_size_MHz": 0.194, "highest_NQR_line_MHz": 0.149}, "H3": {"Vzz_1e21_V_per_m2": 2.73, "asymmetry": 0.07, "isotope": "2H", "quadrupole_coupling_size_MHz": 0.189, "highest_NQR_line_MHz": 0.145}, "H4": {"Vzz_1e21_V_per_m2": 3.46, "asymmetry": 0.13, "isotope": "2H", "quadrupole_coupling_size_MHz": 0.239, "highest_NQR_line_MHz": 0.187}, "H5": {"Vzz_1e21_V_per_m2": 2.95, "asymmetry": 0.12, "isotope": "2H", "quadrupole_coupling_size_MHz": 0.204, "highest_NQR_line_MHz": 0.159}, "H6": {"Vzz_1e21_V_per_m2": 2.81, "asymmetry": 0.07, "isotope": "2H", "quadrupole_coupling_size_MHz": 0.194, "highest_NQR_line_MHz": 0.149}, "H7": {"Vzz_1e21_V_per_m2": 2.98, "asymmetry": 0.18, "isotope": "2H", "quadrupole_coupling_size_MHz": 0.206, "highest_NQR_line_MHz": 0.164}, "H8": {"Vzz_1e21_V_per_m2": 3.37, "asymmetry": 0.12, "isotope": "2H", "quadrupole_coupling_size_MHz": 0.233, "highest_NQR_line_MHz": 0.181}, "H9": {"Vzz_1e21_V_per_m2": 2.73, "asymmetry": 0.08, "isotope": "2H", "quadrupole_coupling_size_MHz": 0.188, "highest_NQR_line_MHz": 0.145}, "H10": {"Vzz_1e21_V_per_m2": 2.74, "asymmetry": 0.08, "isotope": "2H", "quadrupole_coupling_size_MHz": 0.189, "highest_NQR_line_MHz": 0.146}, "H11": {"Vzz_1e21_V_per_m2": 3.03, "asymmetry": 0.16, "isotope": "2H", "quadrupole_coupling_size_MHz": 0.21, "highest_NQR_line_MHz": 0.165}, "H12": {"Vzz_1e21_V_per_m2": 2.82, "asymmetry": 0.07, "isotope": "2H", "quadrupole_coupling_size_MHz": 0.195, "highest_NQR_line_MHz": 0.15}, "H13": {"Vzz_1e21_V_per_m2": 2.73, "asymmetry": 0.08, "isotope": "2H", "quadrupole_coupling_size_MHz": 0.188, "highest_NQR_line_MHz": 0.145}, "H14": {"Vzz_1e21_V_per_m2": 2.99, "asymmetry": 0.17, "isotope": "2H", "quadrupole_coupling_size_MHz": 0.207, "highest_NQR_line_MHz": 0.164}, "H15": {"Vzz_1e21_V_per_m2": 2.78, "asymmetry": 0.08, "isotope": "2H", "quadrupole_coupling_size_MHz": 0.192, "highest_NQR_line_MHz": 0.148}, "H16": {"Vzz_1e21_V_per_m2": 2.82, "asymmetry": 0.08, "isotope": "2H", "quadrupole_coupling_size_MHz": 0.195, "highest_NQR_line_MHz": 0.15}}}, "structure": {"cell": {"a": 8.412, "b": 8.766, "c": 10.87, "alpha": 110.21, "beta": 107.62, "gamma": 102.61}, "sites": [["Mn", "1a", 0, 0, 0], ["C", "2i", 0.0697, 0.2838, 0.452], ["C", "2i", 0.1157, 0.4934, 0.8877], ["C", "2i", 0.1841, 0.1698, 0.6231], ["C", "2i", 0.2567, 0.4595, 0.9646], ["C", "2i", 0.2873, 0.637, 0.8065], ["C", "2i", 0.3327, 0.1319, 0.6923], ["C", "2i", 0.3627, 0.2635, 0.4978], ["C", "2i", 0.3325, 0.7362, 0.4488], ["C", "2i", 0.4225, 0.5163, 0.96], ["C", "2i", 0.4346, 0.6049, 0.8757], ["C", "2i", 0.486, 0.1642, 0.6675], ["O", "2i", 0.0441, 0.1501, 0.6402], ["O", "2i", 0.0739, 0.9227, 0.1728], ["O", "2i", 0.1266, 0.277, 0.1617], ["O", "2i", 0.2486, 0.0114, 0.9874], ["O", "2i", 0.3708, 0.3168, 0.4085], ["N", "2i", 0.1287, 0.5826, 0.8113], ["N", "2i", 0.2118, 0.2371, 0.5282], ["N", "2i", 0.3598, 0.0641, 0.7881], ["N", "2i", 0.3973, 0.8827, 0.2535], ["N", "2i", 0.4796, 0.9433, 0.1815], ["N", "2i", 0.5031, 0.2291, 0.5728], ["H", "2i", -0.0154, 0.4462, 0.887], ["H", "2i", 0.0206, 0.7116, 0.4948], ["H", "2i", 0.0026, 0.8131, 0.6603], ["H", "2i", 0.0107, 0.896, 0.2294], ["H", "2i", 0.0359, 0.3228, 0.1844], ["H", "2i", 0.1278, 0.4106, 0.457], ["H", "2i", 0.188, 0.9039, 0.2071], ["H", "2i", 0.211, 0.2888, 0.2524], ["H", "2i", 0.2331, 0.3881, 0.0251], ["H", "2i", 0.2675, 0.8242, 0.4266], ["H", "2i", 0.2836, 0.0281, 0.9126], ["H", "2i", 0.2973, 0.712, 0.746], ["H", "2i", 0.2423, 0.6019, 0.3758], ["H", "2i", 0.3437, 0.9905, 0.052], ["H", "2i", 0.3664, 0.7577, 0.5597], ["H", "2i", 0.4422, 0.3463, 0.134]], "relaxed_in": "r²SCAN+rVV10", "starting_structure": "a measured one from the Crystallography Open Database"}, "ground_state": {"method": "r²SCAN+rVV10", "program": "dft", "energy_above_hull_meV_per_atom": 181, "magnetic_order": "ferromagnetic", "kind_of_order_is_decided_in_this_method": false}, "notes_on_the_results": {"notes": ["By Löwdin's projections, Mn's d orbitals hold 5.22 electrons, and dxy + dx²−y² − (dxz + dyz)/2 − dz² is 0.00, with z along the axis of Vzz. These counts move charge from anions to cations, so they compare only between sites with like neighbours, and to about 0.03 electron. A positive imbalance makes Vzz more positive, but uneven p orbitals, which aren't counted, often outweigh it.", "Where the asymmetry is near 1, Vzz's sign and axis say little.", "The remaining notes are on the crystal's structure and ground state.", "Its volume ends 8% smaller than in the measured structure from which it began. The calculation leaves out thermal and zero-point expansion.", "The magnetic order is undecided, since the lowest states are too close to rank with confidence. The spins lie 8.4 Å or more apart and hardly couple, so they would be paramagnetic at all but the lowest temperatures."]}, "run_times": {"this_property": ["r²SCAN+rVV10 single point with electric field gradients (77 atoms, 80 k-points, spin-polarised): 4.0 min on 16 vCPUs (Intel Xeon).", "r²SCAN+rVV10 single point (77 atoms, 80 k-points, spin-polarised): 3.2 min on 16 vCPUs (AMD EPYC).", "Together these used 1.9 vCPU-hours."]}}